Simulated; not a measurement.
{"material": "amorphous Y₂O₃", "defect": "interstitial C", "method": "These results are calculated by density functional theory, in the hybrid HSE06 unless a key names another functional. The film is modelled by 6 periodic cells, with no surface, which were chosen from 12 for a low energy and a wide gap. First the learned potential PET-MAD-S 1.6 quenched them from the melt at about 600 K/ps, with springs to keep hot anions from pairing. r²SCAN then aged each by keeping whichever of over 100 local disturbances lowered it, and r²SCAN+rVV10 relaxed it to zero stress. Plain r²SCAN then relaxed its atoms once more. Each site is a random hollow of a cell. The film only relaxes about the defect, and isn't melted or annealed with it, so an impurity that was there during growth may be bonded otherwise. The search can move the defect by a bond or more, and to another place at each charge. Our plane-wave PAW DFT code relaxed each charge at fixed volume and spin, first in r²SCAN (500 eV) from distorted starts and from the neighbouring charges' structures, and then in HSE06 (450 eV) from the best of those, at the k-point (¼, ¼, ¼), with Γ too for the band edges. Spin–orbit coupling and zero-point motion are left out. Charged cells have Kumagai and Oba's correction, and vertical levels that of Gake et al., both in our own code, with the film's dielectric constants from perturbation theory in r²SCAN, at Γ in one to three of its cells.", "known_error": "In our tests, mostly on vacancies, H and main-group guests in oxides and nitrides, a site's thermodynamic level in HSE06 moved by 0.05 eV in VASP at the same structures (root mean square), by 0.2 in a cell four times as large, and by 0.2 with 60% more starts, which moved a mean of six sites by 0.1. Most hardly moved, and a few by 1 eV or more. Those starts moved HSE06's vertical levels by 0.4 eV, and formation energies in both HSE06 and r²SCAN by 0.2, apart from two sites in Si₃N₄. Where we compared them, HSE06's gaps of such cells lay from about 1.5 eV under measured ones (SiO₂ and AlN) to about 1 over (Nb₂O₅), so whether a level near an edge is in a real film's gap isn't settled.", "check_against_measurements": "In HSE06, eleven vertical levels in amorphous oxides were 0.9 eV from measured absorption, photoemission and detrapping energies (root mean square), which misses our bar of 0.6, though an absorption also has the attraction that these leave out. The error in a change was 1.2 eV, against 2.1 for predicting none. HSE06's thermodynamic levels in two silicate glasses failed against redox potentials in melts: under 80% of pairs were in order, and changes were worse than predicting none. A melt compensates each charge and these cells don't, and the errors follow the defect's charge, by about 1 eV for each unit.", "definitions": "A level is the Fermi level at which two relaxed charges are equal in energy, whatever barrier lies between them. A vertical level keeps the atoms of its first charge, and has no attraction between electron and hole. Each method's edges are its own highest filled and lowest empty levels of the same cell with nothing added. They can be tail states, and they and the film's own traps can lie on the miscoordinated atoms that a fast quench leaves. U is the level at which a charge gains an electron less that at which it loses one. It is given only at sites where every carrier is on or beside the defect, and the spin on the C changes in both steps with no bond between anions made or broken, so its mean needn't be the difference of the mean levels. A carrier counts as spread if under about half of it lies in a sphere of 15 atoms' volume. So small a cell can't hold a shallow, hydrogen-like state. A state with no unpaired electron is spin-restricted. Each method has its own state of each charge, which is the lowest that it found, except that one with a spread carrier has to be 0.7 eV lower to count, and one with a carrier trapped elsewhere 0.5 eV. Charges that weren't tried can be lower, as the film itself can trap further carriers. A bond is any contact within 0.45 Å of the covalent radii's sum that no third atom bridges at over 80°. Formation energies have the Fermi level at the method's own valence edge, and exchange atoms with graphite. They leave out what the glass itself gained, where undoing the defect shows a gain. If the C held all the change, its formal valence would be the charge.", "charges_tried": ["+4", "+3", "+2", "+1", "0", "−1", "−2", "−3", "−4"], "sites": 5, "further_sites_left_out_as_their_cells_began_to_crystallise_in_the_search": ["site 1 of 6"], "levels": [{"charges": "+4/+3", "above_valence_edge_in_hse06_ev": {"mean": 3.45, "standard_deviation": 0.56, "sites": 5}, "below_conduction_edge_in_hse06_ev": {"mean": 1.7, "standard_deviation": 0.51, "sites": 5}, "above_valence_edge_by_site_in_hse06_ev": [3.3, 4.01, 4.03, 3.2, 2.73], "above_valence_edge_in_r2scan_ev": {"mean": 2.52, "standard_deviation": 0.52, "sites": 5}}, {"charges": "+3/+2", "above_valence_edge_in_hse06_ev": {"mean": 1.88, "standard_deviation": 0.49, "sites": 5}, "below_conduction_edge_in_hse06_ev": {"mean": 3.28, "standard_deviation": 0.53, "sites": 5}, "above_valence_edge_by_site_in_hse06_ev": [1.74, 2.16, 1.12, 2.42, 1.96], "above_valence_edge_in_r2scan_ev": {"mean": 1.06, "standard_deviation": 0.38, "sites": 5}}, {"charges": "+2/+1", "above_valence_edge_in_hse06_ev": {"mean": 3.75, "standard_deviation": 0.39, "sites": 5}, "below_conduction_edge_in_hse06_ev": {"mean": 1.4, "standard_deviation": 0.33, "sites": 5}, "above_valence_edge_by_site_in_hse06_ev": [3.61, 4.08, 4.23, 3.31, 3.52], "above_valence_edge_in_r2scan_ev": {"mean": 2.85, "standard_deviation": 0.4, "sites": 5}}, {"charges": "+1/0", "above_valence_edge_in_hse06_ev": {"mean": 3.54, "standard_deviation": 0.2, "sites": 5}, "below_conduction_edge_in_hse06_ev": {"mean": 1.62, "standard_deviation": 0.14, "sites": 5}, "above_valence_edge_by_site_in_hse06_ev": [3.7, 3.59, 3.59, 3.19, 3.63], "above_valence_edge_in_r2scan_ev": {"mean": 2.9, "standard_deviation": 0.21, "sites": 5}, "notes_on_hse06": ["At 3 of the 5 sites neither charge is the lowest anywhere in the gap."]}, {"charges": "0/−1", "above_valence_edge_in_hse06_ev": {"mean": 3.35, "standard_deviation": 0.25, "sites": 5}, "below_conduction_edge_in_hse06_ev": {"mean": 1.81, "standard_deviation": 0.32, "sites": 5}, "above_valence_edge_by_site_in_hse06_ev": [2.9, 3.4, 3.51, 3.47, 3.45], "above_valence_edge_in_r2scan_ev": {"mean": 2.54, "standard_deviation": 0.26, "sites": 5}, "notes_on_hse06": ["At 1 of the 5 sites neither charge is the lowest anywhere in the gap."]}, {"charges": "−1/−2", "above_valence_edge_in_hse06_ev": {"mean": 3.66, "standard_deviation": 0.15, "sites": 5}, "below_conduction_edge_in_hse06_ev": {"mean": 1.5, "standard_deviation": 0.2, "sites": 5}, "above_valence_edge_by_site_in_hse06_ev": [3.42, 3.8, 3.68, 3.78, 3.61], "above_valence_edge_in_r2scan_ev": {"mean": 2.88, "standard_deviation": 0.12, "sites": 5}}, {"charges": "−2/−3", "above_valence_edge_in_hse06_ev": {"mean": 4.35, "standard_deviation": 0.47, "sites": 5}, "below_conduction_edge_in_hse06_ev": {"mean": 0.8, "standard_deviation": 0.48, "sites": 5}, "above_valence_edge_by_site_in_hse06_ev": [4.26, 4.22, 4.13, 3.98, 5.16], "above_valence_edge_in_r2scan_ev": {"mean": 3.33, "standard_deviation": 0.4, "sites": 5}, "notes_on_hse06": ["At 1 of the 5 sites it lies above the conduction edge, so charge −3 is at best metastable."]}, {"charges": "−3/−4", "above_valence_edge_in_hse06_ev": {"mean": 3.85, "standard_deviation": 0.38, "sites": 5}, "below_conduction_edge_in_hse06_ev": {"mean": 1.3, "standard_deviation": 0.46, "sites": 5}, "above_valence_edge_by_site_in_hse06_ev": [3.47, 3.69, 3.62, 4.1, 4.38], "above_valence_edge_in_r2scan_ev": {"mean": 3.13, "standard_deviation": 0.38, "sites": 5}}, {"charges": "+4/+2", "above_valence_edge_in_hse06_ev": {"mean": 2.67, "standard_deviation": 0.29, "sites": 5}, "below_conduction_edge_in_hse06_ev": {"mean": 2.49, "standard_deviation": 0.27, "sites": 5}, "above_valence_edge_by_site_in_hse06_ev": [2.52, 3.09, 2.58, 2.81, 2.34], "above_valence_edge_in_r2scan_ev": {"mean": 1.79, "standard_deviation": 0.26, "sites": 5}}, {"charges": "+2/0", "above_valence_edge_in_hse06_ev": {"mean": 3.65, "standard_deviation": 0.26, "sites": 5}, "below_conduction_edge_in_hse06_ev": {"mean": 1.51, "standard_deviation": 0.19, "sites": 5}, "above_valence_edge_by_site_in_hse06_ev": [3.66, 3.84, 3.91, 3.25, 3.58], "above_valence_edge_in_r2scan_ev": {"mean": 2.87, "standard_deviation": 0.3, "sites": 5}}, {"charges": "+1/−1", "above_valence_edge_in_hse06_ev": {"mean": 3.44, "standard_deviation": 0.12, "sites": 5}, "below_conduction_edge_in_hse06_ev": {"mean": 1.71, "standard_deviation": 0.15, "sites": 5}, "above_valence_edge_by_site_in_hse06_ev": [3.3, 3.5, 3.55, 3.33, 3.54], "above_valence_edge_in_r2scan_ev": {"mean": 2.72, "standard_deviation": 0.15, "sites": 5}, "notes_on_hse06": ["At 1 of the 5 sites neither charge is the lowest anywhere in the gap."]}, {"charges": "−2/−4", "above_valence_edge_in_hse06_ev": {"mean": 4.1, "standard_deviation": 0.38, "sites": 5}, "below_conduction_edge_in_hse06_ev": {"mean": 1.05, "standard_deviation": 0.43, "sites": 5}, "above_valence_edge_by_site_in_hse06_ev": [3.87, 3.96, 3.88, 4.04, 4.77], "above_valence_edge_in_r2scan_ev": {"mean": 3.23, "standard_deviation": 0.35, "sites": 5}}, {"charges": "+2/−1", "above_valence_edge_in_hse06_ev": {"mean": 3.55, "standard_deviation": 0.19, "sites": 5}, "below_conduction_edge_in_hse06_ev": {"mean": 1.61, "standard_deviation": 0.16, "sites": 5}, "above_valence_edge_by_site_in_hse06_ev": [3.4, 3.69, 3.78, 3.33, 3.53], "above_valence_edge_in_r2scan_ev": {"mean": 2.76, "standard_deviation": 0.22, "sites": 5}}, {"charges": "+2/−2", "above_valence_edge_in_hse06_ev": {"mean": 3.57, "standard_deviation": 0.16, "sites": 5}, "below_conduction_edge_in_hse06_ev": {"mean": 1.58, "standard_deviation": 0.15, "sites": 5}, "above_valence_edge_by_site_in_hse06_ev": [3.41, 3.72, 3.75, 3.44, 3.55], "above_valence_edge_in_r2scan_ev": {"mean": 2.79, "standard_deviation": 0.18, "sites": 5}}], "vertical_levels": [{"from_charge": "+4", "to_charge": "+3", "above_valence_edge_in_hse06_ev": {"mean": 4.48, "sites": 1}, "below_conduction_edge_in_hse06_ev": {"mean": 0.62, "sites": 1}, "above_valence_edge_by_site_in_hse06_ev": [null, null, null, null, 4.48], "notes_on_hse06": ["At 4 of the 5 sites there is no value, as a carrier lay away from the defect, the orbital nearest the gap wasn't the defect's, the changed state wasn't found on it, or a calculation failed. The mean leaves such sites out."]}, {"from_charge": "+3", "to_charge": "+4", "above_valence_edge_in_hse06_ev": {"mean": 1.0, "standard_deviation": 0.63, "sites": 4}, "below_conduction_edge_in_hse06_ev": {"mean": 4.16, "standard_deviation": 0.54, "sites": 4}, "above_valence_edge_by_site_in_hse06_ev": [0.87, 1.91, null, 0.73, 0.49], "notes_on_hse06": ["At 1 of the 5 sites there is no value, as a carrier lay away from the defect, the orbital nearest the gap wasn't the defect's, the changed state wasn't found on it, or a calculation failed. The mean leaves such sites out."]}, {"from_charge": "+3", "to_charge": "+2", "above_valence_edge_in_hse06_ev": {"mean": 3.92, "standard_deviation": 0.92, "sites": 3}, "below_conduction_edge_in_hse06_ev": {"mean": 1.24, "standard_deviation": 0.9, "sites": 3}, "above_valence_edge_by_site_in_hse06_ev": [4.78, null, 2.94, null, 4.05], "notes_on_hse06": ["At 2 of the 5 sites there is no value, as a carrier lay away from the defect, the orbital nearest the gap wasn't the defect's, the changed state wasn't found on it, or a calculation failed. The mean leaves such sites out."]}, {"from_charge": "+2", "to_charge": "+3", "above_valence_edge_in_hse06_ev": {"mean": -0.37, "standard_deviation": 0.16, "sites": 5}, "below_conduction_edge_in_hse06_ev": {"mean": 5.53, "standard_deviation": 0.09, "sites": 5}, "above_valence_edge_by_site_in_hse06_ev": [-0.27, -0.18, -0.34, -0.5, -0.58], "notes_on_hse06": ["At all 5 sites it lies within the valence band."]}, {"from_charge": "+2", "to_charge": "+1", "above_valence_edge_in_hse06_ev": {"mean": 4.99, "standard_deviation": 0.29, "sites": 4}, "below_conduction_edge_in_hse06_ev": {"mean": 0.13, "standard_deviation": 0.24, "sites": 4}, "above_valence_edge_by_site_in_hse06_ev": [5.05, null, 5.38, 4.72, 4.82], "notes_on_hse06": ["At 1 of the 5 sites there is no value, as a carrier lay away from the defect, the orbital nearest the gap wasn't the defect's, the changed state wasn't found on it, or a calculation failed. The mean leaves such sites out.", "At 1 of the 5 sites it lies within the conduction band."]}, {"from_charge": "+1", "to_charge": "+2", "above_valence_edge_in_hse06_ev": {"mean": 2.25, "standard_deviation": 0.46, "sites": 5}, "below_conduction_edge_in_hse06_ev": {"mean": 2.91, "standard_deviation": 0.41, "sites": 5}, "above_valence_edge_by_site_in_hse06_ev": [1.87, 2.69, 2.78, 1.82, 2.09]}, {"from_charge": "+1", "to_charge": "0", "above_valence_edge_in_hse06_ev": {"mean": 5.21, "standard_deviation": 0.29, "sites": 4}, "below_conduction_edge_in_hse06_ev": {"mean": -0.09, "standard_deviation": 0.29, "sites": 4}, "above_valence_edge_by_site_in_hse06_ev": [5.0, null, 5.64, 5.06, 5.15], "notes_on_hse06": ["At 1 of the 5 sites there is no value, as a carrier lay away from the defect, the orbital nearest the gap wasn't the defect's, the changed state wasn't found on it, or a calculation failed. The mean leaves such sites out.", "At 3 of the 5 sites it lies within the conduction band."]}, {"from_charge": "0", "to_charge": "+1", "above_valence_edge_in_hse06_ev": {"mean": 1.66, "standard_deviation": 0.32, "sites": 5}, "below_conduction_edge_in_hse06_ev": {"mean": 3.5, "standard_deviation": 0.32, "sites": 5}, "above_valence_edge_by_site_in_hse06_ev": [1.57, 1.6, 1.82, 1.23, 2.08]}, {"from_charge": "0", "to_charge": "−1", "above_valence_edge_in_hse06_ev": {"mean": 4.58, "standard_deviation": 0.33, "sites": 4}, "below_conduction_edge_in_hse06_ev": {"mean": 0.59, "standard_deviation": 0.41, "sites": 4}, "above_valence_edge_by_site_in_hse06_ev": [4.23, 4.42, 5.0, 4.68, null], "notes_on_hse06": ["At 1 of the 5 sites there is no value, as a carrier lay away from the defect, the orbital nearest the gap wasn't the defect's, the changed state wasn't found on it, or a calculation failed. The mean leaves such sites out."]}, {"from_charge": "−1", "to_charge": "0", "above_valence_edge_in_hse06_ev": {"mean": 2.13, "standard_deviation": 0.13, "sites": 5}, "below_conduction_edge_in_hse06_ev": {"mean": 3.02, "standard_deviation": 0.17, "sites": 5}, "above_valence_edge_by_site_in_hse06_ev": [1.97, 2.28, 2.04, 2.2, 2.19]}, {"from_charge": "−1", "to_charge": "−2", "above_valence_edge_in_hse06_ev": {"mean": 4.92, "standard_deviation": 0.3, "sites": 5}, "below_conduction_edge_in_hse06_ev": {"mean": 0.24, "standard_deviation": 0.25, "sites": 5}, "above_valence_edge_by_site_in_hse06_ev": [4.72, 5.42, 4.94, 4.84, 4.67], "notes_on_hse06": ["At 1 of the 5 sites it lies within the conduction band."]}, {"from_charge": "−2", "to_charge": "−1", "above_valence_edge_in_hse06_ev": {"mean": 2.44, "standard_deviation": 0.19, "sites": 5}, "below_conduction_edge_in_hse06_ev": {"mean": 2.72, "standard_deviation": 0.27, "sites": 5}, "above_valence_edge_by_site_in_hse06_ev": [2.14, 2.46, 2.44, 2.66, 2.49]}, {"from_charge": "−3", "to_charge": "−2", "above_valence_edge_in_hse06_ev": {"mean": 2.24, "standard_deviation": 0.31, "sites": 5}, "below_conduction_edge_in_hse06_ev": {"mean": 2.92, "standard_deviation": 0.38, "sites": 5}, "above_valence_edge_by_site_in_hse06_ev": [1.82, 2.28, 2.03, 2.5, 2.55]}, {"from_charge": "−3", "to_charge": "−4", "above_valence_edge_in_hse06_ev": {"mean": 4.81, "standard_deviation": 0.43, "sites": 5}, "below_conduction_edge_in_hse06_ev": {"mean": 0.34, "standard_deviation": 0.51, "sites": 5}, "above_valence_edge_by_site_in_hse06_ev": [4.29, 4.81, 4.48, 5.18, 5.29], "notes_on_hse06": ["At 2 of the 5 sites it lies within the conduction band."]}, {"from_charge": "−4", "to_charge": "−3", "above_valence_edge_in_hse06_ev": {"mean": 2.89, "standard_deviation": 0.33, "sites": 5}, "below_conduction_edge_in_hse06_ev": {"mean": 2.26, "standard_deviation": 0.4, "sites": 5}, "above_valence_edge_by_site_in_hse06_ev": [2.57, 2.77, 2.73, 2.95, 3.44]}], "u_by_charge_in_hse06_ev": {"+3": {"mean": -1.57, "standard_deviation": 0.89, "sites": 5}, "+2": {"mean": 1.87, "standard_deviation": 0.8, "sites": 5}, "+1": {"mean": -0.21, "standard_deviation": 0.34, "sites": 5}, "0": {"mean": -0.19, "standard_deviation": 0.39, "sites": 5}, "−1": {"mean": 0.31, "standard_deviation": 0.16, "sites": 5}, "−2": {"mean": 0.69, "standard_deviation": 0.53, "sites": 5}, "−3": {"mean": -0.5, "standard_deviation": 0.37, "sites": 5}}, "states_in_hse06": [{"charge": "+4", "sites_where_it_is_the_lowest_of_the_charges_tried_somewhere_in_the_gap": 5, "sites_by_unpaired_electrons": {"0": 5}, "bonds_of_the_added_C": {"O": {"mean_number": 3.0, "mean_length_angstrom": 1.28}}, "formation_energy_in_r2scan_ev": {"mean": -5.17, "standard_deviation": 1.15, "sites": 5}}, {"charge": "+3", "sites_by_where_its_carriers_lie": {"on or beside the defect": 5}, "sites_where_it_is_the_lowest_of_the_charges_tried_somewhere_in_the_gap": 0, "sites_by_unpaired_electrons": {"1": 5}, "sites_by_element_with_most_spin": {"C": 5}, "spin_on_the_added_C_where_the_state_has_unpaired_electrons": {"mean": 0.56, "standard_deviation": 0.06, "sites": 5}, "bonds_of_the_added_C": {"O": {"mean_number": 2.8, "mean_length_angstrom": 1.34}, "Y": {"mean_number": 0.4, "mean_length_angstrom": 2.83}}, "formation_energy_in_r2scan_ev": {"mean": -2.66, "standard_deviation": 0.66, "sites": 5}}, {"charge": "+2", "sites_by_where_its_carriers_lie": {"on or beside the defect": 5}, "sites_where_it_is_the_lowest_of_the_charges_tried_somewhere_in_the_gap": 5, "sites_by_unpaired_electrons": {"0": 5}, "bonds_of_the_added_C": {"O": {"mean_number": 2.0, "mean_length_angstrom": 1.3}, "Y": {"mean_number": 1.2, "mean_length_angstrom": 2.6}}, "formation_energy_in_r2scan_ev": {"mean": -1.6, "standard_deviation": 0.8, "sites": 5}}, {"charge": "+1", "sites_by_where_its_carriers_lie": {"on or beside the defect": 5}, "sites_where_it_is_the_lowest_of_the_charges_tried_somewhere_in_the_gap": 1, "sites_by_unpaired_electrons": {"1": 5}, "sites_by_element_with_most_spin": {"C": 5}, "spin_on_the_added_C_where_the_state_has_unpaired_electrons": {"mean": 0.57, "standard_deviation": 0.02, "sites": 5}, "bonds_of_the_added_C": {"O": {"mean_number": 2.0, "mean_length_angstrom": 1.39}, "Y": {"mean_number": 1.4, "mean_length_angstrom": 2.56}}, "formation_energy_in_r2scan_ev": {"mean": 1.25, "standard_deviation": 0.44, "sites": 5}}, {"charge": "0", "sites_by_where_its_carriers_lie": {"on or beside the defect": 5}, "sites_where_it_is_the_lowest_of_the_charges_tried_somewhere_in_the_gap": 1, "sites_by_unpaired_electrons": {"0": 3, "2": 2}, "sites_by_element_with_most_spin": {"C": 2}, "spin_on_the_added_C_where_the_state_has_unpaired_electrons": {"mean": 1.23, "standard_deviation": 0.05, "sites": 2}, "bonds_of_the_added_C": {"Y": {"mean_number": 3.2, "mean_length_angstrom": 2.57}, "O": {"mean_number": 1.2, "mean_length_angstrom": 1.34}}, "formation_energy_in_r2scan_ev": {"mean": 4.15, "standard_deviation": 0.32, "sites": 5}}, {"charge": "−1", "sites_by_where_its_carriers_lie": {"on or beside the defect": 5}, "sites_where_it_is_the_lowest_of_the_charges_tried_somewhere_in_the_gap": 4, "sites_by_unpaired_electrons": {"1": 5}, "sites_by_element_with_most_spin": {"C": 5}, "spin_on_the_added_C_where_the_state_has_unpaired_electrons": {"mean": 0.62, "standard_deviation": 0.03, "sites": 5}, "bonds_of_the_added_C": {"Y": {"mean_number": 2.6, "mean_length_angstrom": 2.54}, "O": {"mean_number": 1.0, "mean_length_angstrom": 1.38}}, "formation_energy_in_r2scan_ev": {"mean": 6.69, "standard_deviation": 0.29, "sites": 5}}, {"charge": "−2", "sites_by_where_its_carriers_lie": {"on or beside the defect": 5}, "sites_where_it_is_the_lowest_of_the_charges_tried_somewhere_in_the_gap": 5, "sites_by_unpaired_electrons": {"0": 5}, "bonds_of_the_added_C": {"Y": {"mean_number": 3.6, "mean_length_angstrom": 2.43}, "O": {"mean_number": 1.0, "mean_length_angstrom": 1.5}}, "formation_energy_in_r2scan_ev": {"mean": 9.57, "standard_deviation": 0.34, "sites": 5}}, {"charge": "−3", "sites_by_where_its_carriers_lie": {"on or beside the defect": 5}, "sites_where_it_is_the_lowest_of_the_charges_tried_somewhere_in_the_gap": 1, "sites_by_unpaired_electrons": {"1": 5}, "sites_by_element_with_most_spin": {"C": 5}, "spin_on_the_added_C_where_the_state_has_unpaired_electrons": {"mean": 0.75, "standard_deviation": 0.01, "sites": 5}, "bonds_of_the_added_C": {"Y": {"mean_number": 4.8, "mean_length_angstrom": 2.49}}, "formation_energy_in_r2scan_ev": {"mean": 12.9, "standard_deviation": 0.58, "sites": 5}}, {"charge": "−4", "sites_by_where_its_carriers_lie": {"on or beside the defect": 5}, "sites_where_it_is_the_lowest_of_the_charges_tried_somewhere_in_the_gap": 5, "sites_by_unpaired_electrons": {"0": 5}, "bonds_of_the_added_C": {"Y": {"mean_number": 5.2, "mean_length_angstrom": 2.44}}, "formation_energy_in_r2scan_ev": {"mean": 16.03, "standard_deviation": 0.91, "sites": 5}}], "film": {"cells": 6, "atoms_in_a_cell": {"O": 63, "Y": 42}, "atoms_of_all_its_cells_by_number_of_bonds_in_r2scan": {"O": {"3": 35, "4": 296, "5": 45, "6": 2}, "Y": {"5": 39, "6": 160, "7": 53}}, "density_in_r2scan_rvv10_g_per_cm3": 5.09, "static_dielectric_constant_in_r2scan": 17.94, "electronic_dielectric_constant_in_r2scan": 3.91, "gap_in_hse06_ev": 5.2, "gap_in_r2scan_ev": 4.19, "cells_found_to_trap_one_hole_stably_with_nothing_added_in_hse06": "6 of 6", "level_of_that_hole_above_valence_edge_in_hse06_ev": {"mean": 0.88, "standard_deviation": 0.12, "sites": 6}, "cells_found_to_trap_one_electron_stably_with_nothing_added_in_hse06": "6 of 6", "level_of_that_electron_above_valence_edge_in_hse06_ev": {"mean": 4.74, "standard_deviation": 0.13, "sites": 6}}, "run_times": ["a batch of r²SCAN relaxations in our DFT code, 391 runs (105 to 106 atoms): 16 to 1,945 s each on 16 vCPUs (AMD EPYC, Intel Xeon).", "a batch of r²SCAN single points in our DFT code, 6 runs (105 atoms): 10 to 14 s each on 16 vCPUs (AMD EPYC).", "a batch of HSE06 relaxations in our DFT code, 79 runs (105 to 106 atoms): 87 to 1,508 s each on 16 vCPUs (AMD EPYC, Intel Xeon).", "a batch of HSE06 single points in our DFT code, 12 runs (105 to 106 atoms): 34 to 3,856 s each on 16 vCPUs (AMD EPYC)."]}